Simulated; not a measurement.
{"formula": "Ca2Rh2As", "space_group": "Fdd2", "property": "relaxed structure and formation energy", "method": {"name": "r²SCAN", "program": "dft", "known_error": "On compounds other than oxides and halides in our tests, it missed measured formation enthalpies by 0.06 eV per atom and volumes by 1.6% on average. Its competing phases and elements may have used any of our builds. Put on one zero, their energies agreed within 0.13 meV per atom in nine of ten, but about one magnetic run in fifty ended in another state."}, "notes": ["A learned potential took the relaxation's first steps, and DFT finished it. No distortion of lower symmetry was looked for, except any that an order of spins or orbitals brings, so the crystal may be unstable against one.", "The hull is built from a list of measured and predicted phases of these elements, in the same method. Most of those were relaxed by a learned potential and then loosely by DFT, which in a few left the potential's cell as it was.", "In our tests the cohesive energies of 22 transition metals missed by 0.4 eV per atom on average, and a compound carries its elements' errors in proportion.", "The states at the Fermi level are averaged over about 0.1 eV.", "The formation energy is relative to fcc Ca, fcc Rh and black As (not its usual form)."], "values": {"formation_energy_eV_per_atom": -0.822, "energy_above_hull_meV_per_atom": 42, "cohesive_energy_eV_per_atom": 4.41, "band_gap_eV": 0.0, "states_at_fermi_level_per_eV_per_atom": 0.32, "unenhanced_sommerfeld_coefficient_mJ_per_K2_per_mol_of_atoms": 0.74, "density_g_per_cm3": 5.77, "volume_Å3_per_atom": 20.76, "magnetic_order": "none", "dimensions_of_bonding": 3, "is_polar": true, "nearest_neighbours_Å": {"Rh–As": 2.41, "Ca–Rh": 2.95}, "neighbours": {"Ca": "6 Rh at 2.95 to 3.21 Å, 4 As at 3.06 to 3.59 Å and 5 Ca (2 at 3.49, 1 at 3.66 and 2 at 3.70 Å)", "Rh": "2 As at 2.41 and 2.42 Å (156° apart), 2 Rh at 2.85 Å and 6 Ca at 2.95 to 3.21 Å", "As": "4 Rh (2 at 2.41 and 2 at 2.42 Å) and 8 Ca at 3.06 to 3.59 Å"}, "lowest_mixture_of_other_formulas": [{"formula": "Ca3Rh2As2", "space_group": "Pbcm", "share_of_atoms": 0.7, "formation_energy_eV_per_atom": -1.043, "structure_is_from": "Alexandria"}, {"formula": "CaRh2", "space_group": "P6_3/mmc", "share_of_atoms": 0.3, "formation_energy_eV_per_atom": -0.448, "structure_is_by_analogy": true}], "energy_above_that_mixture_meV_per_atom": 42}, "structure": {"cell": {"a": 9.958, "b": 15.118, "c": 5.517}, "sites": [["Ca", "16b", 0.0806, 0.2032, 0], ["Rh", "16b", 0.0912, 0.1312, 0.4968], ["As", "8a", 0, 0, 0.3048]], "relaxed_in": "r²SCAN", "before_relaxation": {"source": "a calculated one, made by putting other elements into a structure from the Materials Project or the Crystallography Open Database and relaxing it with the learned potential PET-OMat", "space_group": "Fdd2", "cell": {"a": 10.038, "b": 15.182, "c": 5.573}, "sites": [["Ca", "16b", 0.0812, 0.2029, 0], ["Rh", "16b", 0.0925, 0.1301, 0.4972], ["As", "8a", 0, 0, 0.2992]]}}, "notes_on_the_results": {"notes": ["Through its 4 As, Ca shares edges with 5 Ca, and corners with 18 Ca (Ca–As–Ca 70 to 174°). That count leaves out Rh.", "Another structure of this formula, one from OQMD in space group C2/c, lies 14 meV per atom above the crystal.", "No lower state came from starting with parallel spins."]}, "run_times": {"relaxation_and_ground_state": ["r²SCAN single point, 5 runs (10 atoms): from 11 s (160 k-points, light settings) to 32 s (480 k-points) on 4 vCPUs, summing to 1.7 min.", "r²SCAN relaxation (10 atoms, 192 k-points, 5 steps): 46 s on 4 vCPUs (Intel Xeon Platinum 8488C).", "r²SCAN single point with band energies (10 atoms, 240 k-points, bands at 195 k-points): 92 s on 4 vCPUs (Intel Xeon Platinum 8488C).", "Together these used 16 vCPU-minutes."]}}